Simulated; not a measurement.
{"formula": "ScPd2Bi", "space_group": "Fm-3m", "property": "plasma frequency and Fermi velocity", "method": {"name": "r²SCAN", "program": "The DFT code and BoltzTraP2 26.3.1", "known_error": "In our tests on 28 metals, its plasma frequencies missed the measured ones by 13% in the median and were mostly too high, most of all in the magnets Fe and FeSn, at 1.7 and 2.6 times the measured."}, "notes": ["BoltzTraP2 interpolated the bands from 1440 irreducible k-points. The sums over the Fermi surface are at 300 K, without spin–orbit coupling. The plasma frequency is Drude's, unscreened. All electrons are taken to have one mean free path λ, which isn't calculated. Correlations that make electrons heavier are left out."], "values": {"plasma_frequency_eV": 3.43, "rms_fermi_velocity_1e5_m_per_s": 5.11, "resistivity_times_mean_free_path_1e-16_ohm_m2": 23.6}, "structure": {"cell": {"a": 6.702}, "sites": [["Sc", "4a", 0, 0, 0], ["Pd", "8c", 0.25, 0.25, 0.25], ["Bi", "4b", 0.5, 0.5, 0.5]], "relaxed_in": "r²SCAN", "starting_structure": "a calculated one from the Alexandria database"}, "ground_state": {"method": "r²SCAN", "program": "dft", "energy_above_hull_meV_per_atom": 113, "magnetic_order": "none"}, "notes_on_the_results": {"notes": ["On their own k-mesh, these sums have 0.32 states per eV and atom at the Fermi level."]}, "run_times": {"this_property": ["r²SCAN single point with band energies, 8 runs (4 atoms, 9×9×9 k-mesh): from 5 s (bands at 45 k-points) to 31 s (bands at 624 k-points) on 4 vCPUs (Intel Xeon), summing to 1.8 min.", "r²SCAN single point with band energies (4 atoms, 9×9×9 k-mesh, bands at 1,440 k-points): 10 s on 16 vCPUs (AMD EPYC).", "BoltzTraP2, band interpolation and Boltzmann transport, 5 runs (4 atoms, 3 bands): from 5 s (45 irreducible k-points) to 37 s (1,440 irreducible k-points) on 4 vCPUs (AMD EPYC), summing to 69 s.", "Together these used 14 vCPU-minutes."]}}